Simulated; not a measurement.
{"formula": "Ag2TeO3", "space_group": "P2_1/c", "property": "infrared spectrum", "method": {"name": "r²SCAN, from the harmonic vibrations at Γ and the Born charges", "program": "dft", "known_error": "In our tests of r²SCAN on 200 measured infrared and Raman lines of 41 crystals, half of the frequencies were within 1.6% and nine in ten within 7%, soft ones worst, but no intensity was compared with a measurement."}, "notes": ["By symmetry, the optical modes are 18Ag + 18Bg, seen in Raman spectra alone; and 17Au + 16Bu, seen in infrared spectra alone.", "Only a few kinds of bond are examined in naming a mode's motion, so it may also stretch others.", "The lines are at their harmonic, transverse frequencies. Stability away from Γ wasn't calculated. Intensities are areas, averaged over directions and for a mole of the formula as it's written. A relative one has the largest as 100, and is null where symmetry forbids the line. Brackets give the direction of the field that is absorbed. Only the main shares of the kinetic energy are given.", "The values leave out spin–orbit coupling.", "The remaining notes are on the crystal's structure and ground state.", "r²SCAN puts Cu's and Ag's filled d levels too high, so such a compound's gap is typically 0.8 to 1.5 eV too narrow, and can close."], "values": {"infrared_active_lines": 33, "strongest_line_cm-1": 600, "its_intensity_km_per_mol": 898, "total_intensity_km_per_mol": 2914, "highest_polar_longitudinal_frequency_cm-1": 699, "lines": [{"frequency_cm-1": 23, "symmetry": "Ag", "relative_intensity": null, "raman_active": true, "kinetic_energy": "Ag 72%, Te 18%"}, {"frequency_cm-1": 33, "symmetry": "Bu (⊥ b)", "relative_intensity": 0, "raman_active": false, "kinetic_energy": "Ag 87%"}, {"frequency_cm-1": 37, "symmetry": "Au (∥ b)", "relative_intensity": 0, "raman_active": false, "kinetic_energy": "Ag 74%, Te 17%"}, {"frequency_cm-1": 40, "symmetry": "Bg", "relative_intensity": null, "raman_active": true, "kinetic_energy": "Ag 89%"}, {"frequency_cm-1": 40, "symmetry": "Ag", "relative_intensity": null, "raman_active": true, "kinetic_energy": "Ag 75%, Te 18%"}, {"frequency_cm-1": 42, "symmetry": "Au (∥ b)", "relative_intensity": 0, "raman_active": false, "kinetic_energy": "Ag 77%"}, {"frequency_cm-1": 43, "symmetry": "Ag", "relative_intensity": null, "raman_active": true, "kinetic_energy": "Ag 68%, Te 21%"}, {"frequency_cm-1": 46, "symmetry": "Bu (⊥ b)", "relative_intensity": 0, "raman_active": false, "kinetic_energy": "Ag 85%"}, {"frequency_cm-1": 47, "symmetry": "Bg", "relative_intensity": null, "raman_active": true, "kinetic_energy": "Ag 79%"}, {"frequency_cm-1": 50, "symmetry": "Au (∥ b)", "relative_intensity": 2, "raman_active": false, "kinetic_energy": "Ag 72%, Te 21%"}, {"frequency_cm-1": 52, "symmetry": "Bg", "relative_intensity": null, "raman_active": true, "kinetic_energy": "Ag 86%"}, {"frequency_cm-1": 53, "symmetry": "Ag", "relative_intensity": null, "raman_active": true, "kinetic_energy": "Ag 83%"}, {"frequency_cm-1": 54, "symmetry": "Au (∥ b)", "relative_intensity": 0, "raman_active": false, "kinetic_energy": "Ag 79%"}, {"frequency_cm-1": 62, "symmetry": "Ag", "relative_intensity": null, "raman_active": true, "kinetic_energy": "Ag 87%"}, {"frequency_cm-1": 64, "symmetry": "Au (∥ b)", "relative_intensity": 0, "raman_active": false, "kinetic_energy": "Ag 74%, Te 16%"}, {"frequency_cm-1": 65, "symmetry": "Bg", "relative_intensity": null, "raman_active": true, "kinetic_energy": "Ag 86%"}, {"frequency_cm-1": 68, "symmetry": "Bu (⊥ b)", "relative_intensity": 0, "raman_active": false, "kinetic_energy": "Ag 89%"}, {"frequency_cm-1": 74, "symmetry": "Bg", "relative_intensity": null, "raman_active": true, "kinetic_energy": "Ag 88%"}, {"frequency_cm-1": 75, "symmetry": "Ag", "relative_intensity": null, "raman_active": true, "kinetic_energy": "Ag 78%"}, {"frequency_cm-1": 80, "symmetry": "Bg", "relative_intensity": null, "raman_active": true, "kinetic_energy": "Ag 51%, Te 37%"}, {"frequency_cm-1": 80, "symmetry": "Bu (⊥ b)", "relative_intensity": 0, "raman_active": false, "kinetic_energy": "Ag 87%"}, {"frequency_cm-1": 93, "symmetry": "Bu (⊥ b)", "relative_intensity": 1, "raman_active": false, "kinetic_energy": "Te 62%, Ag 26%", "motion": "shifts TeO₃ groups"}, {"frequency_cm-1": 96, "symmetry": "Au (∥ b)", "relative_intensity": 0, "raman_active": false, "kinetic_energy": "Te 47%, Ag 41%"}, {"frequency_cm-1": 106, "symmetry": "Ag", "relative_intensity": null, "raman_active": true, "kinetic_energy": "Te 37%, O 32%, Ag 31%", "motion": "shifts TeO₃ groups"}, {"frequency_cm-1": 111, "symmetry": "Bg", "relative_intensity": null, "raman_active": true, "kinetic_energy": "Te 52%, Ag 36%"}, {"frequency_cm-1": 113, "symmetry": "Bu (⊥ b)", "relative_intensity": 4, "raman_active": false, "kinetic_energy": "Te 45%, Ag 44%"}, {"frequency_cm-1": 120, "symmetry": "Au (∥ b)", "relative_intensity": 0, "raman_active": false, "kinetic_energy": "Ag 46%, Te 40%"}, {"frequency_cm-1": 122, "symmetry": "Bg", "relative_intensity": null, "raman_active": true, "kinetic_energy": "Te 49%, Ag 35%, O 16%", "motion": "shifts TeO₃ groups"}, {"frequency_cm-1": 125, "symmetry": "Bg", "relative_intensity": null, "raman_active": true, "kinetic_energy": "Te 69%, O 20%", "motion": "shifts TeO₃ groups"}, {"frequency_cm-1": 126, "symmetry": "Ag", "relative_intensity": null, "raman_active": true, "kinetic_energy": "Te 55%, Ag 34%", "motion": "shifts TeO₃ groups"}, {"frequency_cm-1": 128, "symmetry": "Ag", "relative_intensity": null, "raman_active": true, "kinetic_energy": "Ag 41%, Te 38%, O 21%"}, {"frequency_cm-1": 131, "symmetry": "Bu (⊥ b)", "relative_intensity": 1, "raman_active": false, "kinetic_energy": "Ag 47%, Te 41%"}, {"frequency_cm-1": 131, "symmetry": "Au (∥ b)", "relative_intensity": 0, "raman_active": false, "kinetic_energy": "Te 45%, Ag 37%, O 19%"}, {"frequency_cm-1": 156, "symmetry": "Ag", "relative_intensity": null, "raman_active": true, "kinetic_energy": "O 60%, Te 30%", "motion": "turns TeO₃ groups"}, {"frequency_cm-1": 157, "symmetry": "Bu (⊥ b)", "relative_intensity": 1, "raman_active": false, "kinetic_energy": "O 95%", "motion": "turns TeO₃ groups"}, {"frequency_cm-1": 180, "symmetry": "Au (∥ b)", "relative_intensity": 5, "raman_active": false, "kinetic_energy": "O 84%, Ag 16%", "motion": "turns TeO₃ groups"}, {"frequency_cm-1": 189, "symmetry": "Bg", "relative_intensity": null, "raman_active": true, "kinetic_energy": "O 94%", "motion": "turns TeO₃ groups"}, {"frequency_cm-1": 191, "symmetry": "Au (∥ b)", "relative_intensity": 8, "raman_active": false, "kinetic_energy": "O 86%", "motion": "turns TeO₃ groups"}, {"frequency_cm-1": 193, "symmetry": "Bu (⊥ b)", "relative_intensity": 2, "raman_active": false, "kinetic_energy": "O 96%", "motion": "turns TeO₃ groups"}, {"frequency_cm-1": 197, "symmetry": "Ag", "relative_intensity": null, "raman_active": true, "kinetic_energy": "O 95%", "motion": "turns TeO₃ groups"}, {"frequency_cm-1": 216, "symmetry": "Bg", "relative_intensity": null, "raman_active": true, "kinetic_energy": "O 83%, Ag 16%", "motion": "turns TeO₃ groups"}, {"frequency_cm-1": 221, "symmetry": "Bu (⊥ b)", "relative_intensity": 18, "raman_active": false, "kinetic_energy": "O 84%", "motion": "turns TeO₃ groups"}, {"frequency_cm-1": 228, "symmetry": "Bg", "relative_intensity": null, "raman_active": true, "kinetic_energy": "O 82%, Ag 16%", "motion": "turns TeO₃ groups"}, {"frequency_cm-1": 228, "symmetry": "Au (∥ b)", "relative_intensity": 0, "raman_active": false, "kinetic_energy": "O 87%", "motion": "turns TeO₃ groups"}, {"frequency_cm-1": 229, "symmetry": "Ag", "relative_intensity": null, "raman_active": true, "kinetic_energy": "O 86%", "motion": "turns TeO₃ groups"}, {"frequency_cm-1": 303, "symmetry": "Au (∥ b)", "relative_intensity": 19, "raman_active": false, "kinetic_energy": "O 92%", "motion": "bends TeO₃ groups"}, {"frequency_cm-1": 309, "symmetry": "Bg", "relative_intensity": null, "raman_active": true, "kinetic_energy": "O 93%", "motion": "bends TeO₃ groups"}, {"frequency_cm-1": 314, "symmetry": "Ag", "relative_intensity": null, "raman_active": true, "kinetic_energy": "O 92%", "motion": "bends TeO₃ groups"}, {"frequency_cm-1": 317, "symmetry": "Bu (⊥ b)", "relative_intensity": 12, "raman_active": false, "kinetic_energy": "O 95%", "motion": "bends TeO₃ groups"}, {"frequency_cm-1": 324, "symmetry": "Ag", "relative_intensity": null, "raman_active": true, "kinetic_energy": "O 95%", "motion": "bends TeO₃ groups"}, {"frequency_cm-1": 330, "symmetry": "Bu (⊥ b)", "relative_intensity": 39, "raman_active": false, "kinetic_energy": "O 84%, Te 15%", "motion": "bends TeO₃ groups"}, {"frequency_cm-1": 330, "symmetry": "Bg", "relative_intensity": null, "raman_active": true, "kinetic_energy": "O 95%", "motion": "bends TeO₃ groups"}, {"frequency_cm-1": 333, "symmetry": "Au (∥ b)", "relative_intensity": 0, "raman_active": false, "kinetic_energy": "O 96%", "motion": "bends TeO₃ groups"}, {"frequency_cm-1": 337, "symmetry": "Bu (⊥ b)", "relative_intensity": 3, "raman_active": false, "kinetic_energy": "O 94%", "motion": "bends TeO₃ groups"}, {"frequency_cm-1": 342, "symmetry": "Au (∥ b)", "relative_intensity": 0, "raman_active": false, "kinetic_energy": "O 86%", "motion": "bends TeO₃ groups"}, {"frequency_cm-1": 350, "symmetry": "Ag", "relative_intensity": null, "raman_active": true, "kinetic_energy": "O 88%", "motion": "bends TeO₃ groups"}, {"frequency_cm-1": 365, "symmetry": "Bg", "relative_intensity": null, "raman_active": true, "kinetic_energy": "O 92%", "motion": "bends TeO₃ groups"}, {"frequency_cm-1": 600, "symmetry": "Bu (⊥ b)", "relative_intensity": 100, "raman_active": false, "kinetic_energy": "O 88%", "motion": "stretches Te–O antisymmetrically"}, {"frequency_cm-1": 610, "symmetry": "Ag", "relative_intensity": null, "raman_active": true, "kinetic_energy": "O 88%", "motion": "stretches Te–O antisymmetrically"}, {"frequency_cm-1": 611, "symmetry": "Au (∥ b)", "relative_intensity": 75, "raman_active": false, "kinetic_energy": "O 88%", "motion": "stretches Te–O antisymmetrically"}, {"frequency_cm-1": 620, "symmetry": "Au (∥ b)", "relative_intensity": 9, "raman_active": false, "kinetic_energy": "O 88%", "motion": "stretches Te–O antisymmetrically"}, {"frequency_cm-1": 627, "symmetry": "Bg", "relative_intensity": null, "raman_active": true, "kinetic_energy": "O 89%", "motion": "stretches Te–O antisymmetrically"}, {"frequency_cm-1": 641, "symmetry": "Ag", "relative_intensity": null, "raman_active": true, "kinetic_energy": "O 89%", "motion": "stretches Te–O antisymmetrically"}, {"frequency_cm-1": 657, "symmetry": "Bg", "relative_intensity": null, "raman_active": true, "kinetic_energy": "O 88%", "motion": "stretches Te–O antisymmetrically"}, {"frequency_cm-1": 671, "symmetry": "Bu (⊥ b)", "relative_intensity": 3, "raman_active": false, "kinetic_energy": "O 88%", "motion": "stretches Te–O antisymmetrically"}, {"frequency_cm-1": 680, "symmetry": "Bu (⊥ b)", "relative_intensity": 19, "raman_active": false, "kinetic_energy": "O 92%", "motion": "stretches Te–O symmetrically"}, {"frequency_cm-1": 686, "symmetry": "Ag", "relative_intensity": null, "raman_active": true, "kinetic_energy": "O 92%", "motion": "stretches Te–O symmetrically"}, {"frequency_cm-1": 695, "symmetry": "Au (∥ b)", "relative_intensity": 1, "raman_active": false, "kinetic_energy": "O 93%", "motion": "stretches Te–O symmetrically"}, {"frequency_cm-1": 701, "symmetry": "Bg", "relative_intensity": null, "raman_active": true, "kinetic_energy": "O 92%", "motion": "stretches Te–O"}]}, "structure": {"cell": {"a": 4.912, "b": 10.467, "c": 7.149, "beta": 93.43}, "sites": [["Ag", "4e", 0.2635, 0.0737, 0.3861], ["Ag", "4e", 0.2625, 0.7521, 0.8867], ["Te", "4e", 0.2427, 0.0978, 0.8642], ["O", "4e", 0.1409, 0.611, 0.6277], ["O", "4e", 0.2424, 0.531, 0.1799], ["O", "4e", 0.2753, 0.2377, 0.6997]], "relaxed_in": "r²SCAN", "starting_structure": "a measured one from the Crystallography Open Database"}, "ground_state": {"method": "r²SCAN", "program": "dft", "energy_above_hull_meV_per_atom": 32, "magnetic_order": "none"}, "notes_on_the_results": {"notes": ["The Born charges, as means over directions and each element's atoms, are 1.32 for Ag, 3.37 for Te and −2.00 for O. A line's dipole needn't follow from the mean Born charges, since their principal values run from 1.10 to 1.65 for Ag, from 2.37 to 4.03 for Te and from −3.16 to −1.35 for O."]}, "run_times": {"this_property": ["r²SCAN DFPT Γ-point phonons, permittivity and Born charges with their ground state (24 atoms, 48 k-points, further k-points of its own for the field's response): 2.0 min on 16 vCPUs (Intel Xeon)."]}}